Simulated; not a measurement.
{"formula": "Nb2Ir2GaSb", "space_group": "I-42d", "property": "point defect", "of": {"defect": "C on Sb's site"}, "method": {"name": "DD-RSH-CAM supercell at one k-point, with the atoms held where r²SCAN left them after a search in PBEsol, and corrected for its size", "program": "VASP 6.6.1, with our DFT code for the band gap and the permittivities, and pydefect 0.10.1 for the correction", "known_error": "Four deep acceptors' levels were 0.4 to 1.2 eV deeper than measured."}, "notes": ["Only the nearest neighbours are listed, so longer bonds may be left out.", "The remaining notes are on the crystal's structure and ground state.", "In an intermetallic compound, boride, carbide or silicide of a transition metal, the gap in r²SCAN can be too wide as well as too narrow."], "caution": "Some of these results are doubtful; see the notes after them.", "values": {"host_band_gap_eV": 0.68, "stable_charges": null, "transition_levels": [{"charges": "+1/-1", "above_valence_band_eV": null, "below_conduction_band_eV": null}]}, "structure": {"cell": {"a": 6.107, "c": 12.198}, "sites": [["Nb", "8c", 0, 0, 0.2445], ["Ir", "8d", 0.2458, 0.25, 0.125], ["Ga", "4a", 0, 0, 0], ["Sb", "4b", 0, 0, 0.5]], "relaxed_in": "r²SCAN", "starting_structure": "a calculated one from the Open Quantum Materials Database"}, "ground_state": {"method": "r²SCAN", "program": "our DFT code", "energy_above_hull_meV_per_atom": 0, "magnetic_order": "none"}, "notes_on_the_results": {"notes": ["Those differ slightly, which adds to the error of any difference between the runs, and can by itself fail a check.", "Charges from +1 to −1 were calculated, in a supercell of 60 atoms whose images lie 11.4 Å apart. There, at one mean-value k-point, away from Γ, VASP relaxed nine defect structures with PBEsol, and then, with r²SCAN, the best at each charge that the defect held. A relaxation stops, often at its first step in the second functional, once it is predicted to gain under 4 meV more in the first or 8 meV in the second, and that gain is counted. One that runs out of steps may have up to 50 meV left. The size correction (after Kumagai and Oba) uses a static permittivity of 28, from our DFT code's perturbation theory with r²SCAN. That functional gives this crystal a direct gap of only 0.55 eV, so the permittivity is a rough one, from a coarse k-mesh that avoids the points of high symmetry.", "VASP then ran DD-RSH-CAM on three of the defect's structures and on the perfect cell, with the atoms held. Those are the states that were stable in r²SCAN or might become so, and the hybrid hasn't tested any other charge. The valence-band top is the perfect cell's highest level, moved by r²SCAN's step from its k-point to the true top, and the gap of 0.7 eV is DD-RSH-CAM's by our DFT code. These values leave out spin–orbit coupling, which narrows the ground state's gap by 0.02 eV. DD-RSH-CAM's share of exact exchange falls from 100% at short range to 5% at long range, which is the inverse of the crystal's electronic permittivity, and is half way between at 0.3 Å. Where a band edge is made of d levels whose shell isn't full, DD-RSH-CAM's gap can be far too wide: by 1 to 3 eV in the monoxides from MnO to NiO (Liu et al., 2020, J. Phys.: Condens. Matter 32, 015502). In our tests it is 0.7 eV too wide in TiO₂, whose shell is empty, and in LiCoO₂, whose cobalt has no moment, it is 6.5 eV where HSE06 gives 4.2.", "A carrier is widely spread in the hybrid. In so small a cell its exchange with itself and the size correction then make its level too deep, so that isn't settled.", "As the Fermi level rises through the gap, the defect's charge seems to go from +1 to −1. (+1/−1) isn't settled, and came out 0.02 eV above the valence-band top and 0.66 eV below the conduction-band bottom. It takes more than one electron at once, but there the charge 0 lies 0.01 eV higher, so near that a negative U isn't shown.", "Counting from the valence-band top, the study from r²SCAN's energies, in HSE06's gap of 1.0 eV, has (0/−1) shallow, under 0.01 eV from the valence-band top by a hydrogen-like model.", "At a charge of −1, it has 4 Ir at 2.52 to 2.57 Å and 6 Nb at 2.93 to 3.05 Å, where Sb had 4 Ir at 2.66 Å and 6 Nb at 3.05 to 3.12 Å. At a charge of +1, it has 3 Ir at 2.09 to 2.74 Å and 3 Nb at 2.53 to 2.77 Å, where Sb had 4 Ir at 2.66 Å and 6 Nb at 3.05 to 3.12 Å (of which 3 Nb are now 3.39 to 3.74 Å away and 1 Ir is now 3.42 Å away), and lies 0.8 Å off the site.", "At a charge of +1 a carrier has a wide orbital, which in so small a cell gains up to 0.09 eV too much by exchange with itself, so it may be bound that much less."]}, "run_times": {"this_property": ["Our DFT code, r²SCAN DFPT permittivity and Born charges with their ground state (12 atoms, 200 k-points, further k-points of its own for the field's response): 66 s on 16 vCPUs (AMD EPYC).", "Our DFT code, RPA@r²SCAN dielectric matrix at one q-point with its ground state (12 atoms, 4 k-points, 949 empty bands, 150 eV screening cutoff): 37 s on 16 vCPUs (Intel Xeon).", "Our DFT code, DD-RSH-CAM single point (12 atoms, 75 k-points): 1.7 min on 16 vCPUs (Intel Xeon).", "Our DFT code, DD-RSH-CAM's screened stand-in single point with band energies (12 atoms, 75 k-points, bands at 4 k-points): 3.5 min on 16 vCPUs (Intel Xeon).", "Our DFT code, r²SCAN single point (12 atoms, 36 k-points): 15 s on 4 vCPUs (Intel Xeon).", "Our DFT code, HSE06 single point with band energies (12 atoms, 75 k-points, bands at 4 k-points): 89 s on 16 vCPUs (AMD EPYC).", "Our DFT code, r²SCAN single point with band energies (12 atoms, 75 k-points, bands at 4 k-points): 15 s on 4 vCPUs (Intel Xeon).", "Our DFT code, r²SCAN DFPT permittivity and Born charges with their ground state (12 atoms, 32 k-points): 17 min on 4 vCPUs (Intel Xeon).", "Our DFT code, r²SCAN DFPT Γ-point phonons with their ground state (12 atoms, 32 k-points): 15 min on 16 vCPUs (Intel Xeon).", "pydefect, finite-size charge corrections, 10 runs: 2 s each on 4 vCPUs (AMD EPYC), summing to 20 s.", "Its runs, timed or not, include those on the perfect crystal, and the semilocal search for the defect's structures."]}}